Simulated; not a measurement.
{"formula": "Ba2EuSbO6", "space_group": "Fm-3m", "property": "a calculation that gave no result", "of": "the electronic and static permittivities, Born charges and optical vibrations at Γ", "method": {"name": "the dielectric response, starting from the crystal as relaxed in HSEsol", "program": "our DFT code", "in_general": "Perturbation theory gives the electronic permittivity and, except in most magnets, the Born charges. Where it can't take the ground state's functional, another stands in. Harmonic vibrations give the ions' part. Against measurements, r²SCAN's electronic permittivity was typically 5% off (HSE06's 2%), at worst 31% high or 66% low, and the top frequency 3%. Across 120 crystals, r²SCAN's static permittivity was typically 4% off below 20, and 21% above. Our DFT code gives the electrons' response and force constants. A repeat uses VASP. Our own scripts take slopes where runs give only forces or Berry phases, impose symmetry and sum rules, find the modes, and apply Gonze and Lee's formulas."}, "notes": ["Its times may leave out other runs that it had begun."], "structure": {"cell": {"a": 8.423}, "sites": [["Ba", "8c", 0.25, 0.25, 0.25], ["Eu", "4a", 0, 0, 0], ["Sb", "4b", 0.5, 0.5, 0.5], ["O", "24e", 0.2661, 0, 0]], "relaxed_in": "HSEsol", "starting_structure": "a measured one from the Crystallography Open Database"}, "notes_on_the_results": {"notes": ["The electrons, or their response, did not reach self-consistency."]}, "run_times": {"this_calculation": ["Our DFT code, HSEsol DFPT Γ-point phonons with their ground state (10 atoms, 3×3×3 k-mesh, spin-polarised): 11 min on 16 vCPUs (Intel Xeon).", "Our DFT code, HSEsol single point (10 atoms, 4×4×4 k-mesh, spin-polarised): 66 s on 16 vCPUs (AMD EPYC).", "Our DFT code, HSEsol DFPT permittivity and Born charges with their ground state, stopped by an error, 2 runs (10 atoms, 4×4×4 k-mesh, spin-polarised): 31 to 34 s each on 32 vCPUs (Intel Xeon).", "Together these used 3.9 vCPU-hours."]}}